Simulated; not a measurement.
{"formula": "YZn3N3", "space_group": "P6_3/mmc", "property": "point defect", "of": {"defect": "Mg on Y's site"}, "method": {"name": "HSE06 supercell at one k-point, with the atoms held where r²SCAN left them after a search in PBEsol, and corrected for its size", "program": "VASP 6.6.1, with our DFT code for the band gap and the permittivities, and pydefect 0.10.1 for the correction", "known_error": "Only two deep acceptors' levels were checked, which were 0.06 and 0.13 eV deeper than measured."}, "notes": ["Charges from +1 to −1 were calculated, in a supercell of 126 atoms whose images lie 10.2 Å apart. There, at one mean-value k-point, away from Γ, VASP relaxed nine defect structures with PBEsol, and then, with r²SCAN, the best at each charge that the defect held. A relaxation stops, often at its first step in the second functional, once it is predicted to gain under 4 meV more in the first or 8 meV in the second, and that gain is counted. One that runs out of steps may have up to 50 meV left. The size correction (after Kumagai and Oba) uses a static permittivity of 21 to 22 by axis.", "Only the nearest neighbours are listed, so longer bonds may be left out.", "A shallow level's depth isn't the hybrid's own, since the model takes its mass and permittivity from the study in r²SCAN."], "caution": "Some of these results are doubtful; see the notes after them.", "values": {"host_band_gap_eV": 1.84, "stable_charges": [0, -1], "transition_levels": [{"charges": "0/-1", "above_valence_band_eV": 0.03, "below_conduction_band_eV": 1.82, "kind": "shallow acceptor"}]}, "structure": {"cell": {"a": 3.4, "c": 17.219}, "sites": [["Y", "2a", 0, 0, 0], ["Zn", "2c", "1/3", "2/3", 0.25], ["Zn", "4f", "1/3", "2/3", 0.6329], ["N", "2d", "1/3", "2/3", 0.75], ["N", "4f", "1/3", "2/3", 0.0802]], "relaxed_in": "r²SCAN", "starting_structure": "a guess, made by putting other elements into a structure that a learned potential had relaxed, and scaling its cell"}, "ground_state": {"method": "r²SCAN", "program": "our DFT code", "energy_above_hull_meV_per_atom": 0, "magnetic_order": "none"}, "notes_on_the_results": {"notes": ["VASP then ran HSE06 on two of the defect's structures and on the perfect cell, with the atoms held. Those are the states that were stable in r²SCAN or might become so, and the hybrid hasn't tested any other charge. The valence-band top is the perfect cell's highest level, moved by r²SCAN's step from its k-point to the true top, and the gap of 1.8 eV is HSE06's by our DFT code.", "As the Fermi level rises through the gap, the defect's charge goes from 0 to −1. (0/−1) is shallow: no deeper state of its hole was found, and a hydrogen-like model with a calculated band mass of 0.84 free-electron masses binds it by roughly 0.026 eV. No positive state was found to be stable in the gap.", "Counting from the valence-band top, the study from r²SCAN's energies, in the same gap, has (0/−1) shallow, about 0.026 eV from the valence-band top by a hydrogen-like model.", "At a charge of −1, it has 6 N at 2.37 Å, where Y had 6 N at 2.40 Å.", "In HSE06 some of the charge is in a band at a charge of 0, so that state is left out.", "These further numbers aren't settled. A state at a charge of 0 isn't counted, since some of the charge is in a band. If it is counted, then by HSE06's own states, at 0 and −1, (0/−1) lies 0.04 eV inside the valence band. The energy of so spread a hole depends on the cell. At its one k-point, the perfect crystal's highest filled level lies 0.22 eV below the valence-band top, and the hole gains up to 0.08 eV by exchange with itself.", "The remaining notes are on the crystal's structure and ground state.", "At its size, the gap in r²SCAN is typically 20 to 40% too narrow, by our tests, and can be under half the real one."]}, "run_times": {"this_property": ["Our DFT code, r²SCAN single point (14 atoms, 98 k-points): 8 s on 4 vCPUs (AMD EPYC).", "Our DFT code, HSE06 single point (14 atoms, 128 k-points): 29 s on 16 vCPUs (AMD EPYC).", "Our DFT code, r²SCAN single point with band energies (14 atoms, 162 k-points, bands at 4 k-points): 10 s on 4 vCPUs (AMD EPYC).", "Our DFT code, r²SCAN DFPT Γ-point phonons, permittivity and Born charges with their ground state (14 atoms, 162 k-points, 507-point k-mesh for the density and further k-points of its own for the field's response): 88 s on 16 vCPUs (AMD EPYC).", "pydefect, finite-size charge corrections, 10 runs: 2 to 3 s each on 4 vCPUs, summing to 26 s.", "Its runs, timed or not, include those on the perfect crystal, and the semilocal search for the defect's structures."]}}